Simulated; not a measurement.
{"formula": "Mg2InBi2", "space_group": "P2_1/m", "property": "optical response and colour of a metal", "method": {"name": "r²SCAN+rVV10", "program": "dft", "known_error": "In our tests on 21 metals, its reflectance near 633 nm missed the measured one by 4 percentage points in the median, but by 19 to 28 in copper, TiN and AuAl₂, and in an earlier test by 38 in VN."}, "notes": ["The spectrum is that of independent particles, without local fields or spin–orbit coupling. The free electrons' damping isn't calculated, but taken as 0.1 eV. The transitions between bands are smeared by 0.1 eV, and their lifetimes, which would smooth peaks and dips, are left out.", "A reflectance is a flat surface's at normal incidence, and the colour is that of its mirror reflection in daylight. They and ε are means over polarisations. The film is free-standing and has that mean ε, and the sunlight is AM1.5G. The sphere is far smaller than the wavelength, and a value for a range is a mean over photon energy.", "The lowest plasmon is taken as the first energy at which ε₁ rises through zero with an ε₂ under 2, or under 5 if that zero is sharp. The strongest peak of energy loss can lie far higher. Over 8 eV ε₁ often grazes zero, so the plasmon can be many eV wide, and another zero could have counted. Its energy hasn't been tested against measurement."], "values": {"unscreened_plasma_energy_of_free_electrons_eV": 3.82, "least_unscreened_plasma_energy_over_polarisations_eV": 3.31, "polarisation_of_plasmon_and_onset": "in the direction in which the crystal conducts best", "lowest_plasmon_eV": 12.71, "interband_onset_eV": null, "reflectance_percent": {"450 nm": 60, "550 nm": 57, "633 nm": 55, "650 nm": 55}, "permittivity_at_633_nm": {"ε1": 8.7, "ε2": 27}, "interband_ε2": {"0.5 eV": 24, "0.75 eV": 16, "1 eV": 16, "1.25 eV": 26, "1.5 eV": 25, "2 eV": 28, "3 eV": 19, "5 eV": 5.7}, "colour_CIELAB": {"L*": 80, "a*": 0, "b*": -3, "C*": 3}, "sunlight_absorbed_by_an_opaque_piece_percent": 44, "daylight_through_a_10_nm_film_percent": 15, "width_of_hyperbolic_range_eV": 0.0, "absorption_of_a_small_sphere_in_water_um2_per_um3": {"400 to 700 nm": 10, "700 to 1350 nm": 4.1}, "mean_interband_ε2_from_800_to_2500_nm": 21}, "structure": {"cell": {"a": 8.018, "b": 4.484, "c": 8.349, "beta": 112.85}, "sites": [["Mg", "2e", 0.0399, 0.25, 0.2462], ["Mg", "2e", 0.6174, 0.25, 0.1254], ["In", "2e", 0.5199, 0.25, 0.6765], ["Bi", "2e", 0.2166, 0.25, 0.9926], ["Bi", "2e", 0.7931, 0.25, 0.5042]], "relaxed_in": "r²SCAN+rVV10", "starting_structure": "a calculated one from the Alexandria database"}, "ground_state": {"method": "r²SCAN+rVV10", "program": "dft", "energy_above_hull_meV_per_atom": 55, "magnetic_order": "none"}, "notes_on_the_results": {"notes": ["The free electrons' plasma energy is 3.82 eV (4.4 along b, 3.7 at 54° from c and 3.3 at 31° from a). The plasmon is given for light polarised in the direction in which the crystal conducts best. That polarisation's ε₁ first rises through zero at 0.88 eV, but with an ε₂ of 17 that is too damped to count as a plasmon. The lowest zero that is sharp, or has little loss, is the plasmon at 12.71 eV.", "Up to 8 eV, the mean ε₂ of the transitions between bands has a local peak of 30 at 2.1 eV. For light polarised in the direction in which the crystal conducts best, the ε₂ of the transitions between bands is already over 1 at 0.3 eV, the lowest energy that is looked at, so no onset is given. A clear window, in which it stays under 1 just above the plasmon, is looked for only where the plasmon lies under 5 eV.", "At 633 nm, depending on the polarisation, the reflectance runs from 54 to 57%, a contrast of 4 points by the unrounded values.", "The absorption of a small sphere of it in water has no strong, clear peak between 0.5 and 5 eV, but rises to 74 μm² per μm³ by 5 eV. The sphere's plasmon needs ε₁ near −3.5 and a small ε₂.", "From 2.18 eV to 2.74 eV, ε₁ is negative for one polarisation and positive for another, and that is the widest of several such stretches. But to count as hyperbolic it has to be larger in size than ε₂ in both, and no such range is 0.05 eV wide. Within that stretch it comes nearest at 2.46 eV, where ε is −7.3 + 31i perpendicular to the bc plane and 5.1 + 22i along c.", "The remaining notes are on the crystal's structure and ground state.", "Spin–orbit coupling takes the ground state's density of states at the Fermi level from 0.27 to 0.38 per eV per atom."]}, "run_times": {"this_property": ["r²SCAN+rVV10 single point with independent-particle optics (10 atoms, 240 k-points, 120-point k-mesh for the optics, 140 bands, k·p interpolation between the k-points): 38 s on 16 vCPUs (AMD EPYC)."]}}